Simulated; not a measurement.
{"formula": "FeCr2O4", "space_group": "I4_1/amd", "property": "an error bar on a formation energy", "method": {"name": "BEEF-vdW's ensemble, starting from the crystal as relaxed in r²SCAN+U (U = 2.5 eV on Fe and 1 eV on Cr)", "program": "VASP 6.6.1", "settings": {"compare": "elements"}, "run_in": "BEEF-vdW", "as_run": ["Energies in BEEF-vdW, by VASP. Each spread is one standard deviation over its ensemble of functionals, with the structures and densities held.", "The crystal was relaxed again in BEEF-vdW, from its ground state's magnetic order, and its volume grew by 1.9% and its space group became Fd-3m."], "by_quantity": ["formation energy: BEEF-vdW, with its ensemble's spread"], "in_general": "The crystal, its elements and competing phases are relaxed in BEEF-vdW, which has an ensemble of variants (Wellendorff et al., 2012). All variants are GGAs with the same dispersion, so their spread misses shared errors. Of our 124 nonmagnetic compounds, 65% had a measured enthalpy within one spread. BEEF-vdW's formation enthalpies averaged 0.18 eV per atom too shallow for insulators, 0.12 for carbides, nitrides and borides, and about right for intermetallics. VASP gives the energies, their parts, forces and stresses, and ASE makes the ensemble's members from the parts. Our own scripts step the structures to their minima, take differences between phases, and work out the members' spread and shares."}, "notes": ["Energies in BEEF-vdW, by VASP. Each spread is one standard deviation over its ensemble of functionals, with the structures and densities held.", "It wasn't set against any competing phase.", "All the ensemble's functionals are GGAs, so its spread leaves out what a U or exact exchange would do to d or f electrons with moments. Our 124 test compounds had no moments."], "values": {"formation_energy_in_BEEF-vdW_in_eV_per_atom": -1.772, "spread_of_the_formation_energy_over_BEEF-vdW's_ensemble_in_eV_per_atom": 0.292}, "structure": {"origin_choice": 2, "cell": {"a": 5.895, "c": 8.522}, "sites": [["Fe", "4a", 0, 0.75, 0.125], ["Cr", "8d", 0, 0, 0.5], ["O", "16h", 0, 0.0228, 0.2658]], "relaxed_in": "r²SCAN+U (U = 2.5 eV on Fe and 1 eV on Cr)", "starting_structure": "a measured one from the Crystallography Open Database"}, "notes_on_the_results": {"notes": ["The crystal was relaxed again in BEEF-vdW, from its ground state's magnetic order, and its volume grew by 1.9% and its space group became Fd-3m.", "Formation energy: −1.772 eV per atom, with a spread of 0.292, from ferromagnetic bcc Fe (space group Im-3m), antiferromagnetic bcc Cr (space group Im-3m) and O₂ molecules.", "BEEF-vdW is run without the Hubbard U that the ground state had on Fe and Cr, so a partly filled shell's gap may shrink or close."], "on_the_method": {"uncertainty_of_the_calculation": {"formation energy": "0.29 eV per atom"}}}, "run_times": {"this_calculation": ["VASP, BEEF-vdW single point (14 atoms, 3×3×3 k-mesh, spin-polarised, light settings): 1.7 min on 16 vCPUs (AMD EPYC).", "The learned potential PET-OMat, finite-difference Hessian to precondition DFT's relaxation, 2 runs (14 atoms): 10 to 14 s each on 4 vCPUs (AMD EPYC).", "VASP, BEEF-vdW relaxation, 2 runs (14 atoms, spin-polarised): 22 min (7×7×7 k-mesh, 3 steps) and 26 min (5×5×5 k-mesh, 5 steps) on 16 vCPUs (AMD EPYC).", "VASP, BEEF-vdW single point with its error ensemble, 4 runs (spin-polarised): from 33 s (1 atom, 21×21×21 k-mesh) to 5.8 min (14 atoms, 7×7×7 k-mesh) on 16 vCPUs, summing to 11 min.", "Together these used 16 vCPU-hours."]}}